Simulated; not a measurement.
{"series": "the O 1s line of O that is bonded to two Si at an interface, from that of the amorphous InGaZnO₄ there, by the stack", "what_changes": "the stack, and the atom's own place and strain", "about": "These values are gathered from the members' own records, and the series may have further members that aren't given here. A pair of members is compared in the methods that have both. The methods disagree on it if two put it in opposite orders, each by more than any stated margin, and it's otherwise too close to tell if one is within that margin. Signs are counted likewise. A percentage is null where the mean size is within the margin. Agreement between methods doesn't show that they're right.", "quantities": [{"quantity": "its shift, in eV", "methods_and_checks": ["XPS binding energies by ΔSCF in VASP 6.6.1, with plane waves to 420 eV and PAW potentials, in the screened hybrid HSE06, the meta-GGA r²SCAN and the GGA PBEsol, each self-consistent. A binding energy is the total energy with one core electron taken from one atom, less the ground state's, with the atoms held. The valence electrons relax about the hole. The hole is spherical and has no spin, and the other core electrons are frozen, so there are no multiplets, spin–orbit splittings, satellites or widths. The structures were relaxed beforehand in our DFT code's HSE06. The runs have the one k-point (¼, ¼, ¼). The electron leaves the cell, and the hole's periodic images are removed by this study's own solution of Komsa and Pasquarello's model, with the layers' calculated optical permittivities. That leaves a lone hole at its nearest interface, with the thick layer on each side going on for ever, and with any layer of under 8.5 Å between them as it is. No layer has free carriers. Each binding energy is calculated as a difference from the same line in a gas, and put on an absolute scale by the measured O 1s at 539.9 eV in H₂O (as given in Huang, J. Chem. Theory Comput., 20, 7990, 2024). A shift uses no measured value. The valence edge of amorphous InGaZnO₄ is its bulk's, at the layer's middle in the clean stack, in each functional's own bands, and a crystal's includes spin–orbit coupling. Its distance from this cell's last filled level is our DFT code's, with r²SCAN's for PBEsol. A measurement from the Fermi level is higher by that level's height over the edge. Against measurements, this study's HSE06 values (r²SCAN's at metals) were off on average by 0.32 eV (28.4%) in 55 shifts of atoms at interfaces or defects (with the right sign in 50 of the 51 of 0.3 eV or more), 0.33 eV (12.1%) in 16 shifts between layers (with the right sign in 16 of the 16 of 0.3 eV or more) and 0.42 eV (42% of a typical shift of 1 eV) in 38 lines counted from another element's or from a metal's Fermi level. Our marks are 25% with nine right signs in ten for each of the first two groups, and 0.5 eV for the third. By those, the first misses. Without GeO₂'s values, whose miss led us to change Ge's PAW file, the first group was 0.29 eV (26.6%) off, and the first misses. 49 more measured values have no calculated one. A measured peak's assignment to a bonding is itself often inferred, and some were measured on another shell, as Ga's and Ge's 3d. Of the shifts in the first two groups, O's 12 were 0.50 eV (32.1%) off. As a test of the frozen core, HSE06's shifts between gas molecules were set against all-electron ΔSCF in PySCF: O 1s was, on average over 15 shifts, 0.02 eV (1%) off. Each value is one atom's, in one small model, and atoms of one bonding differ by a few tenths of an eV in a glass. The core is frozen but for the hole."], "members": [{"member": "O177 in a stack of amorphous SiO₂ on amorphous InGaZnO₄, 1.9 Å into the amorphous SiO₂ from interface 1", "HSE06": 1.41, "r²SCAN": 1.43, "PBEsol": 1.32}, {"member": "O205 in a stack of amorphous SiO₂ on amorphous InGaZnO₄ (model 2), 1.3 Å into the amorphous SiO₂ from interface 1", "HSE06": 1.91, "r²SCAN": 1.92, "PBEsol": 1.78}], "agreement": {"margin": 0.1, "all methods": {"on_each_member's_sign": {"agree": 2, "disagree": 0}, "on_each_pair's_order": {"agree": 1, "disagree": 0}}, "r²SCAN against HSE06": {"on_each_member's_sign": {"agree": 2, "disagree": 0}, "on_each_pair's_order": {"agree": 1, "disagree": 0}, "mean_difference": 0.015, "mean_absolute_difference_as_percent_of_the_mean_size": 0.9, "mean_absolute_difference_in_changes_between_members_as_percent_of_their_mean_size": 2.0}, "PBEsol against HSE06": {"on_each_member's_sign": {"agree": 2, "disagree": 0}, "on_each_pair's_order": {"agree": 1, "disagree": 0}, "mean_difference": -0.11, "mean_absolute_difference_as_percent_of_the_mean_size": 6.6, "mean_absolute_difference_in_changes_between_members_as_percent_of_their_mean_size": 8.0}}}]}